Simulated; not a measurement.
{"title": "Infrared bands before and after a step. Co-reactant's ligand exchange, on β-Si₃N₄(0001) with 6.0 NH₂ and 6.0 NH per nm²: first HfCl₄ binds at N–H and loses Cl as HCl; and in this step NH₃ replaces the grafted group's Cl with NH₂, releasing HCl", "sort": "co-reactant's ligand exchange", "process": "Steps of this sort occur in a co-reactant's half-cycle of atomic layer deposition. These molecules and this surface are one of many combinations that were calculated for comparison, and need not be a working process.", "equation": "N–HfCl₃* + NH₃ → N–HfCl₂(NH₂)* + HCl", "notation": "A star marks what is bound to the surface. The atoms before a grafted atom count the surface's hydrogens that its ligands have taken, and it may be bonded to more.", "surface": "β-Si₃N₄(0001) with 6.0 NH₂ and 6.0 NH per nm², carrying the product of N–H* + HfCl₄ → N–HfCl₃* + HCl. Its Hf atom is bonded to one N and three NH₂ of the face's own", "molecules": ["HfCl₄, hafnium tetrachloride", "NH₃, ammonia", "HCl, hydrogen chloride"], "series": [{"series": "on several surfaces: first HfCl₄ binds at X–H and loses Cl as HCl; and in this step NH₃ replaces the grafted group's Cl with NH₂, releasing HCl", "what_changes": "the surface", "here": "β-Si₃N₄(0001) with 6.0 NH₂ and 6.0 NH per nm²"}, {"series": "on β-Si₃N₄(0001) with 6.0 NH₂ and 6.0 NH per nm²: first MCl₄ binds at N–H and loses Cl as HCl; and in this step NH₃ replaces the grafted group's Cl with NH₂, releasing HCl", "what_changes": "the central atom M", "here": "Hf"}, {"series": "on β-Si₃N₄(0001) with 6.0 NH₂ and 6.0 NH per nm²: first HfL₄ binds at N–H and loses L as HL; and in this step NH₃ replaces the grafted group's L with NH₂, releasing HL", "what_changes": "the ligand L", "here": "Cl"}, {"series": "on β-Si₃N₄(0001) with 6.0 NH₂ and 6.0 NH per nm²: first HfCl₄ binds at N–H and loses Cl as HCl; and in this step HY replaces the grafted group's Cl with Y, releasing HCl", "what_changes": "the molecule HY", "here": "NH₃"}, {"series": "on β-Si₃N₄(0001) with 6.0 NH₂ and 6.0 NH per nm²: NH₃ replaces one Cl of grafted HfCl₄ after another", "what_changes": "the number of ligands already replaced", "here": 0}], "method": {"structures": "The slab was cut from the bulk crystal, with five atomic planes. Its lowest layers are held at the bulk's places, and their cut bonds are capped with H. Its top was annealed with the learned potential PET-MAD-S 1.6, and r²SCAN+rVV10 then chose among several forms. The cell has r²SCAN+rVV10's own lattice constants. The crystal's own narrow channels run straight through the slab, to its held back. A learned potential (or in a few steps a rule) proposed the step's product, and r²SCAN+rVV10 in our DFT code relaxed it and the surface before the step. Lower forms may exist. The periodic cell is 13.16 by 13.16 Å at 120°, with about 10 Å of vacuum along z. For this record each method relaxed all but the 60 held atoms again, in that same cell, by our quasi-Newton optimiser on VASP's forces, to 0.015 eV/Å unless a doubt says otherwise.", "dft": "Plane-wave PAW DFT in VASP 6.6.1, with a cutoff of 520 eV, the Γ point alone, Gaussian smearing of 0.01 eV, a dipole correction, and no spin unless a note says so. A value is r²SCAN+rVV10's unless it names another method.", "vibrations": "Each method's force constants are from central differences of its forces, at ±0.03 Å, or ±0.015 Å for an H on C, N, O, F or another H. Only the atoms whose positions are listed move: the added and the reacting groups, some other groups whose bond to H the step stretches, shortens or turns, and some of the atoms that hold them. The others are held in place, and atoms that a translation of the slab relates share their constants.", "bands": "A band gathers nearby modes with one assignment, and gives their summed intensity and their mean wavenumber, weighted by the intensities of r²SCAN+rVV10's modes. Another method's modes, and those with every moving H replaced by D, are matched by overlap, and left out where that is poor. Modes under 300 cm⁻¹ aren't given, nor the slab's own, nor most that are dark because like groups move out of phase. A band's coupling is the kinetic energy that the held neighbours would have as free masses, as a share of its own. It's stated from 4%, where the band is less sure, and the band is left out from 8%, or from 30% for a ligand's own motion. Some that are given still lie among the slab's own phonons, and would mix with them.", "assignments": "Our code makes the assignments, by each bond's share of the potential energy and the bends' kinetic energies. Shares are rough for bends, and for bonds in a ring or a bridge, so a name with a share under half is unsure too. “On” lists a group's bonded neighbours, and a dash says nothing of a bond's order. Symmetric and antisymmetric compare a bridge's bonds to like atoms, and otherwise the like bonds of the atom that is named first. A skeletal bend changes the directions of the named atom's bonds to heavy atoms. Its share is scaled down above 1100 cm⁻¹, where such motion is mostly recoil. A group is called hydrogen-bonded if its H points towards a C, N, O or F within 2.2 Å, and weakly so within 2.6 Å. Those limits are 2.3 and 2.9 Å for a heavier chalcogen or halogen, and 1.8 and 2.05 Å for a hydride. A force constant is the Cartesian one between the bond's two atoms, along the bond, and not a valence one.", "intensities": "An intensity is the usual double-harmonic one, per mole of cells, for only the named directions of the field. The normal one is from the slope of the whole cell's dipole, so it includes the slab's screening, and is that for a field in the vacuum. That slope is found from the forces in fields of ±0.1 V/Å in PBEsol, and otherwise from the displacements. The in-plane one sums both directions, from PBEsol's Born charges by perturbation theory, with no dipole correction. These are rough on so few k-points, and what their sum misses zero by is taken off the slab's own heavy atoms. ", "anharmonicity": "“With anharmonicity” is an estimate for stretches of H, which takes each bond as a Morse oscillator whose exponent is from DFT's forces at ±0.06 Å, with one exponent for all of a carbon's H. It's rough for hydrogen-bonded groups."}, "known_errors": ["Against 27 measured bands of groups on oxides and nitrides, mostly as powders or films, r²SCAN+rVV10's wavenumbers (with anharmonicity for stretches of H, and otherwise harmonic) are a median 1.5% off, or 27 cm⁻¹, with 11 too high. 25 are within 6%, and the worst is 9% off. Of 24 differences of 20 cm⁻¹ or more between like bands, 19 have the right sign, and their median error is 60%. 2 more measured bands couldn't be matched with a calculated one. 1 hadn't finished, and couldn't turn the verdict. That missed our marks, which were a median of 2.5%, nine in ten within 6%, four signs in five, and differences to 50%.", "Intensities weren't checked on surfaces. In 21 measured bands of 8 small gases, r²SCAN+rVV10's are a median 18% off, and lie between 0.7 and 1.6 times the measured ones, which are themselves unsure by 10 to 20%.", "On 10 structures, letting one more shell of atoms move moved the bands above 1200 cm⁻¹ by a median of under 0.1% (at most 0.9%), and moved or split the lower ones by a median 0.7% (at most 7.4%). The former's intensities of over 10 km/mol changed by a median of under 1% (at most 87%).", "On 10 structures, a cutoff of 800 eV with finer grids (or on a metal a finer k-mesh and semicore shells) moved the bands above 1200 cm⁻¹ by a median 0.4% (at most 0.9%), and moved or split the lower ones by a median 0.2% (at most 2.1%). The former's intensities of over 10 km/mol changed by a median 3% (at most 25%).", "Wavenumbers are unscaled, and are for this one structure at rest, with its periodic images moving in phase. Overtones, Fermi resonances, line widths, temperature, other conformers and sites, and coupling to groups that are held are all left out."], "before_the_step": {"moving_atoms": "HfSi₅N₇H₁₀Cl₃", "modes_given": "30 of 78", "bands": [{"assignment": "antisymmetric N–H stretch of NH₂ on Si", "at": "N132", "modes": 1, "harmonic_per_cm": {"r²SCAN+rVV10": 3641, "rev-vdW-DF2": 3526, "PBEsol": 3547}, "with_anharmonicity_per_cm": 3483, "harmonic_with_D_per_cm": 2684, "normal_intensity_km_per_mol": {"r²SCAN+rVV10": 1.5, "rev-vdW-DF2": 1.3, "PBEsol": 2.6}, "bond_Å": {"r²SCAN+rVV10": 1.008, "rev-vdW-DF2": 1.018, "PBEsol": 1.019}, "force_constant_eV_per_Å2": 43.1}, {"assignment": "antisymmetric N–H stretch of weakly hydrogen-bonded NH₂ on Hf and Si", "at": "N133", "modes": 1, "harmonic_per_cm": {"r²SCAN+rVV10": 3559, "rev-vdW-DF2": 3447, "PBEsol": 3452}, "with_anharmonicity_per_cm": 3397, "harmonic_with_D_per_cm": 2623, "bond_Å": {"r²SCAN+rVV10": 1.013, "rev-vdW-DF2": 1.023, "PBEsol": 1.025}, "force_constant_eV_per_Å2": 41.1, "hydrogen_bond": "2.49 Å from H to Cl or N"}, {"assignment": "symmetric N–H stretch of NH₂ on Si", "at": "N132", "modes": 1, "harmonic_per_cm": {"r²SCAN+rVV10": 3549, "rev-vdW-DF2": 3438, "PBEsol": 3453}, "with_anharmonicity_per_cm": 3392, "harmonic_with_D_per_cm": 2568, "bond_Å": {"r²SCAN+rVV10": 1.008, "rev-vdW-DF2": 1.018, "PBEsol": 1.019}, "force_constant_eV_per_Å2": 43.0}, {"assignment": "N–H stretch of weakly hydrogen-bonded NH on two Si", "at": "N103", "modes": 1, "harmonic_per_cm": {"r²SCAN+rVV10": 3493, "rev-vdW-DF2": 3389, "PBEsol": 3383}, "with_anharmonicity_per_cm": 3328, "harmonic_with_D_per_cm": 2553, "bond_Å": {"r²SCAN+rVV10": 1.014, "rev-vdW-DF2": 1.024, "PBEsol": 1.026}, "force_constant_eV_per_Å2": 40.6, "hydrogen_bond": "2.38 Å from H to N"}, {"assignment": "less bonded N–H stretch of hydrogen-bonded NH₂ on Hf and Si", "at": "N143", "modes": 1, "harmonic_per_cm": {"r²SCAN+rVV10": 3473, "rev-vdW-DF2": 3364, "PBEsol": 3369}, "with_anharmonicity_per_cm": 3312, "harmonic_with_D_per_cm": 2543, "normal_intensity_km_per_mol": {"r²SCAN+rVV10": 0.8, "rev-vdW-DF2": 0.3, "PBEsol": 0.0}, "bond_Å": {"r²SCAN+rVV10": 1.017, "rev-vdW-DF2": 1.027, "PBEsol": 1.029}, "force_constant_eV_per_Å2": 39.4, "hydrogen_bond": "2.51 Å from H to Cl"}, {"assignment": "antisymmetric N–H stretch of hydrogen-bonded NH₂ on Hf and Si", "at": "N151", "modes": 1, "harmonic_per_cm": {"r²SCAN+rVV10": 3468, "rev-vdW-DF2": 3352, "PBEsol": 3322}, "with_anharmonicity_per_cm": 3301, "harmonic_with_D_per_cm": 2549, "bond_Å": {"r²SCAN+rVV10": 1.019, "rev-vdW-DF2": 1.029, "PBEsol": 1.034}, "force_constant_eV_per_Å2": 38.7, "hydrogen_bond": "2.11 Å from H to N"}, {"assignment": "symmetric N–H stretch of weakly hydrogen-bonded NH₂ on Hf and Si", "at": "N133", "modes": 1, "harmonic_per_cm": {"r²SCAN+rVV10": 3458, "rev-vdW-DF2": 3349, "PBEsol": 3331}, "with_anharmonicity_per_cm": 3295, "harmonic_with_D_per_cm": 2501, "normal_intensity_km_per_mol": {"r²SCAN+rVV10": 0.0, "rev-vdW-DF2": 0.1, "PBEsol": 1.1}, "bond_Å": {"r²SCAN+rVV10": 1.014, "rev-vdW-DF2": 1.024, "PBEsol": 1.027}, "force_constant_eV_per_Å2": 40.5, "hydrogen_bond": "2.35 Å from H to Cl or N"}, {"assignment": "symmetric N–H stretch of hydrogen-bonded NH₂ on Hf and Si", "at": "N151", "modes": 1, "harmonic_per_cm": {"r²SCAN+rVV10": 3379, "rev-vdW-DF2": 3267, "PBEsol": 3244}, "with_anharmonicity_per_cm": 3209, "harmonic_with_D_per_cm": 2446, "bond_Å": {"r²SCAN+rVV10": 1.021, "rev-vdW-DF2": 1.031, "PBEsol": 1.033}, "force_constant_eV_per_Å2": 38.2, "hydrogen_bond": "2.29 Å from H to Cl"}, {"assignment": "N–H stretch of weakly hydrogen-bonded NH on two Si", "at": "N100", "modes": 1, "harmonic_per_cm": {"r²SCAN+rVV10": 3366, "rev-vdW-DF2": 3240, "PBEsol": 3158}, "with_anharmonicity_per_cm": 3192, "harmonic_with_D_per_cm": 2459, "bond_Å": {"r²SCAN+rVV10": 1.023, "rev-vdW-DF2": 1.034, "PBEsol": 1.041}, "force_constant_eV_per_Å2": 37.6, "hydrogen_bond": "2.26 Å from H to N"}, {"assignment": "N–H stretch of hydrogen-bonded NH₂ on Hf and Si", "at": "N143", "modes": 1, "harmonic_per_cm": {"r²SCAN+rVV10": 3320, "rev-vdW-DF2": 3208, "PBEsol": 3163}, "with_anharmonicity_per_cm": 3144, "harmonic_with_D_per_cm": 2412, "bond_Å": {"r²SCAN+rVV10": 1.026, "rev-vdW-DF2": 1.036, "PBEsol": 1.041}, "force_constant_eV_per_Å2": 36.2, "hydrogen_bond": "2.21 Å from H to Cl"}, {"assignment": "scissor of NH₂ on Hf and Si", "at": "N133 N143 N151", "modes": 3, "harmonic_per_cm": {"r²SCAN+rVV10": 1564, "rev-vdW-DF2": 1520, "PBEsol": 1494}, "range_per_cm": [1549, 1571], "harmonic_with_D_per_cm": 1157}, {"assignment": "scissor of NH₂ on Si", "at": "N132", "modes": 1, "harmonic_per_cm": {"r²SCAN+rVV10": 1555, "rev-vdW-DF2": 1510, "PBEsol": 1475}, "harmonic_with_D_per_cm": 1171}, {"assignment": "bend of NH on two Si", "at": "N100", "modes": 1, "harmonic_per_cm": {"r²SCAN+rVV10": 1213, "rev-vdW-DF2": 1187, "PBEsol": 1187}}, {"assignment": "bend of NH on two Si", "at": "N103", "mixed_with": "antisymmetric Si–N stretch of NH on two Si (16%)", "modes": 1, "harmonic_per_cm": {"r²SCAN+rVV10": 1170, "rev-vdW-DF2": 1140, "PBEsol": 1120}}, {"assignment": "antisymmetric Si–N stretch of N on Hf and two Si", "at": "N97", "share_percent": 66, "modes": 1, "harmonic_per_cm": {"r²SCAN+rVV10": 1045, "rev-vdW-DF2": 1014, "PBEsol": 1032}, "harmonic_with_D_per_cm": 1046, "bond_Å": {"r²SCAN+rVV10": 1.704, "rev-vdW-DF2": 1.714, "PBEsol": 1.708}, "force_constant_eV_per_Å2": 19.1}, {"assignment": "twist of NH₂ on Hf and Si", "at": "N143 N151", "share_percent": 67, "mixed_with": "wag of NH₂ on Hf and Si (17%)", "modes": 2, "harmonic_per_cm": {"r²SCAN+rVV10": 973, "rev-vdW-DF2": 953, "PBEsol": 945}, "range_per_cm": [964, 978], "harmonic_with_D_per_cm": 743}, {"assignment": "wag of NH₂ on Hf and Si", "at": "N143", "share_percent": 65, "mixed_with": "twist of NH₂ on Hf and Si (22%)", "modes": 1, "harmonic_per_cm": {"r²SCAN+rVV10": 950, "rev-vdW-DF2": 925}}, {"assignment": "wag of NH₂ on Hf and Si", "at": "N151", "modes": 1, "harmonic_per_cm": {"r²SCAN+rVV10": 909, "rev-vdW-DF2": 894}}, {"assignment": "rock of NH₂ on Hf and Si", "at": "N133", "share_percent": 40, "mixed_with": "twist of NH₂ on Hf and Si (38%)", "coupling_percent": 4, "modes": 1, "harmonic_per_cm": {"r²SCAN+rVV10": 851, "rev-vdW-DF2": 831, "PBEsol": 826}, "normal_intensity_km_per_mol": {"r²SCAN+rVV10": 0.5, "rev-vdW-DF2": 1.7, "PBEsol": 15}}, {"assignment": "rock of NH₂ on Si", "at": "N132", "share_percent": 61, "coupling_percent": 4, "modes": 1, "harmonic_per_cm": {"r²SCAN+rVV10": 811, "rev-vdW-DF2": 794, "PBEsol": 794}, "harmonic_with_D_per_cm": 690}, {"assignment": "Si–N stretch of NH₂ on Hf and Si", "at": "N133 N143 N151", "share_percent": 52, "mixed_with": "motion of the slab's own bonds (11%)", "modes": 5, "harmonic_per_cm": {"r²SCAN+rVV10": 791, "rev-vdW-DF2": 771, "PBEsol": 784}, "range_per_cm": [770, 841], "by_field_per_cm": {"normal": 830, "in_plane": 784}, "harmonic_with_D_per_cm": 761, "bond_Å": {"r²SCAN+rVV10": 1.758, "rev-vdW-DF2": 1.77, "PBEsol": 1.764}, "force_constant_eV_per_Å2": 16.4}, {"assignment": "wag of NH₂ on Hf and Si", "at": "N133", "share_percent": 78, "coupling_percent": 6, "modes": 1, "harmonic_per_cm": {"r²SCAN+rVV10": 741, "rev-vdW-DF2": 721, "PBEsol": 701}, "harmonic_with_D_per_cm": 568}, {"assignment": "bend of NH on two Si", "at": "N103", "share_percent": 54, "mixed_with": "torsion of NH₂ on Si (19%)", "modes": 1, "harmonic_per_cm": {"r²SCAN+rVV10": 692, "rev-vdW-DF2": 679, "PBEsol": 688}, "harmonic_with_D_per_cm": 492, "normal_intensity_km_per_mol": {"r²SCAN+rVV10": 0.5, "rev-vdW-DF2": 0.4, "PBEsol": 0.0}}], "strongest_left_out_for_their_coupling": ["Hf–N stretch of NH₂ on Hf and Si", "symmetric Si–N stretch of NH on two Si", "antisymmetric Si–N stretch of NH on two Si", "Si–N stretch of NH₂ on Si", "wag of NH₂ on Si", "skeletal bend at Si on Hf and four N"]}, "after_the_step": {"moving_atoms": "HfSi₅N₈H₁₂Cl₂", "modes_given": "34 of 84", "bands": [{"assignment": "antisymmetric N–H stretch of weakly hydrogen-bonded NH₂ on Hf and Si", "at": "N133", "modes": 1, "harmonic_per_cm": {"r²SCAN+rVV10": 3583, "rev-vdW-DF2": 3473, "PBEsol": 3485}, "with_anharmonicity_per_cm": 3424, "harmonic_with_D_per_cm": 2642, "bond_Å": {"r²SCAN+rVV10": 1.012, "rev-vdW-DF2": 1.022, "PBEsol": 1.023}, "force_constant_eV_per_Å2": 41.6, "hydrogen_bond": "2.37 Å from H to N"}, {"assignment": "free N–H stretch of weakly hydrogen-bonded NH₂ on Si", "at": "N132", "modes": 1, "harmonic_per_cm": {"r²SCAN+rVV10": 3549, "rev-vdW-DF2": 3444, "PBEsol": 3471}, "with_anharmonicity_per_cm": 3391, "harmonic_with_D_per_cm": 2605, "normal_intensity_km_per_mol": {"r²SCAN+rVV10": 0.8, "rev-vdW-DF2": 0.7, "PBEsol": 1.8}, "bond_Å": {"r²SCAN+rVV10": 1.013, "rev-vdW-DF2": 1.022, "PBEsol": 1.022}, "force_constant_eV_per_Å2": 41.5}, {"assignment": "antisymmetric N–H stretch of NH₂ on Hf", "at": "N163", "modes": 1, "harmonic_per_cm": {"r²SCAN+rVV10": 3524, "rev-vdW-DF2": 3421, "PBEsol": 3441}, "with_anharmonicity_per_cm": 3365, "harmonic_with_D_per_cm": 2592, "bond_Å": {"r²SCAN+rVV10": 1.017, "rev-vdW-DF2": 1.026, "PBEsol": 1.028}, "force_constant_eV_per_Å2": 40.2}, {"assignment": "less bonded N–H stretch of hydrogen-bonded NH₂ on Hf and Si", "at": "N151", "modes": 1, "harmonic_per_cm": {"r²SCAN+rVV10": 3517, "rev-vdW-DF2": 3407, "PBEsol": 3396}, "with_anharmonicity_per_cm": 3357, "harmonic_with_D_per_cm": 2580, "bond_Å": {"r²SCAN+rVV10": 1.014, "rev-vdW-DF2": 1.024, "PBEsol": 1.027}, "force_constant_eV_per_Å2": 40.3, "hydrogen_bond": "2.26 Å from H to N"}, {"assignment": "symmetric N–H stretch of weakly hydrogen-bonded NH₂ on Hf and Si", "at": "N133", "modes": 1, "harmonic_per_cm": {"r²SCAN+rVV10": 3485, "rev-vdW-DF2": 3379, "PBEsol": 3379}, "with_anharmonicity_per_cm": 3325, "harmonic_with_D_per_cm": 2520, "normal_intensity_km_per_mol": {"r²SCAN+rVV10": 0.9, "rev-vdW-DF2": 0.7, "PBEsol": 0.6}, "bond_Å": {"r²SCAN+rVV10": 1.012, "rev-vdW-DF2": 1.022, "PBEsol": 1.024}, "force_constant_eV_per_Å2": 41.3, "hydrogen_bond": "2.37 Å from H to N"}, {"assignment": "N–H stretch of NH on two Si", "at": "N100", "modes": 1, "harmonic_per_cm": {"r²SCAN+rVV10": 3461, "rev-vdW-DF2": 3356, "PBEsol": 3343}, "with_anharmonicity_per_cm": 3295, "harmonic_with_D_per_cm": 2529, "bond_Å": {"r²SCAN+rVV10": 1.017, "rev-vdW-DF2": 1.026, "PBEsol": 1.029}, "force_constant_eV_per_Å2": 39.8}, {"assignment": "free N–H stretch of hydrogen-bonded NH₂ on Hf and Si", "at": "N143", "modes": 1, "harmonic_per_cm": {"r²SCAN+rVV10": 3448, "rev-vdW-DF2": 3337, "PBEsol": 3345}, "with_anharmonicity_per_cm": 3287, "harmonic_with_D_per_cm": 2524, "bond_Å": {"r²SCAN+rVV10": 1.019, "rev-vdW-DF2": 1.03, "PBEsol": 1.031}, "force_constant_eV_per_Å2": 39.0}, {"assignment": "symmetric N–H stretch of NH₂ on Hf", "at": "N163", "modes": 1, "harmonic_per_cm": {"r²SCAN+rVV10": 3441, "rev-vdW-DF2": 3342, "PBEsol": 3357}, "with_anharmonicity_per_cm": 3283, "harmonic_with_D_per_cm": 2489, "normal_intensity_km_per_mol": {"r²SCAN+rVV10": 0.0, "rev-vdW-DF2": 0.7, "PBEsol": 0.1}, "bond_Å": {"r²SCAN+rVV10": 1.017, "rev-vdW-DF2": 1.026, "PBEsol": 1.028}, "force_constant_eV_per_Å2": 40.2}, {"assignment": "N–H stretch of hydrogen-bonded NH₂ on Hf and Si", "at": "N151", "modes": 1, "harmonic_per_cm": {"r²SCAN+rVV10": 3365, "rev-vdW-DF2": 3247, "PBEsol": 3227}, "with_anharmonicity_per_cm": 3194, "harmonic_with_D_per_cm": 2443, "bond_Å": {"r²SCAN+rVV10": 1.022, "rev-vdW-DF2": 1.033, "PBEsol": 1.036}, "force_constant_eV_per_Å2": 37.6, "hydrogen_bond": "2.29 Å from H to Cl"}, {"assignment": "N–H stretch of weakly hydrogen-bonded NH₂ on Si", "at": "N132", "modes": 1, "harmonic_per_cm": {"r²SCAN+rVV10": 3363, "rev-vdW-DF2": 3244, "PBEsol": 3156}, "with_anharmonicity_per_cm": 3180, "harmonic_with_D_per_cm": 2445, "bond_Å": {"r²SCAN+rVV10": 1.021, "rev-vdW-DF2": 1.031, "PBEsol": 1.039}, "force_constant_eV_per_Å2": 38.4, "hydrogen_bond": "2.25 Å from H to N"}, {"assignment": "N–H stretch of hydrogen-bonded NH₂ on Hf and Si", "at": "N143", "modes": 1, "harmonic_per_cm": {"r²SCAN+rVV10": 3194, "rev-vdW-DF2": 3079, "PBEsol": 3005}, "with_anharmonicity_per_cm": 3003, "harmonic_with_D_per_cm": 2321, "bond_Å": {"r²SCAN+rVV10": 1.034, "rev-vdW-DF2": 1.045, "PBEsol": 1.052}, "force_constant_eV_per_Å2": 33.2, "hydrogen_bond": "2.00 Å from H to N"}, {"assignment": "N–H stretch of hydrogen-bonded NH on two Si", "at": "N103", "modes": 1, "harmonic_per_cm": {"r²SCAN+rVV10": 3103, "rev-vdW-DF2": 2966, "PBEsol": 2835}, "with_anharmonicity_per_cm": 2872, "harmonic_with_D_per_cm": 2272, "bond_Å": {"r²SCAN+rVV10": 1.034, "rev-vdW-DF2": 1.046, "PBEsol": 1.057}, "force_constant_eV_per_Å2": 32.3, "hydrogen_bond": "1.82 Å from H to N"}, {"assignment": "scissor of NH₂ on Si", "at": "N132", "modes": 1, "harmonic_per_cm": {"r²SCAN+rVV10": 1597, "rev-vdW-DF2": 1553, "PBEsol": 1536}, "harmonic_with_D_per_cm": 1184}, {"assignment": "bend of NH on two Si", "at": "N103", "modes": 1, "harmonic_per_cm": {"r²SCAN+rVV10": 1282, "rev-vdW-DF2": 1266, "PBEsol": 1267}, "harmonic_with_D_per_cm": 1025, "normal_intensity_km_per_mol": {"r²SCAN+rVV10": 0.0, "rev-vdW-DF2": 0.0, "PBEsol": 0.3}}, {"assignment": "bend of NH on two Si", "at": "N100", "mixed_with": "antisymmetric Si–N stretch of NH on two Si (17%)", "modes": 1, "harmonic_per_cm": {"r²SCAN+rVV10": 1152, "rev-vdW-DF2": 1122, "PBEsol": 1106}}, {"assignment": "twist of NH₂ on Hf and Si", "at": "N143", "share_percent": 67, "mixed_with": "wag of NH₂ on Hf and Si (24%)", "modes": 1, "harmonic_per_cm": {"r²SCAN+rVV10": 1101, "rev-vdW-DF2": 1078, "PBEsol": 1080}}, {"assignment": "antisymmetric Si–N stretch of N on Hf and two Si", "at": "N97", "share_percent": 68, "modes": 1, "harmonic_per_cm": {"r²SCAN+rVV10": 1065, "rev-vdW-DF2": 1034, "PBEsol": 1051}, "harmonic_with_D_per_cm": 1064, "bond_Å": {"r²SCAN+rVV10": 1.696, "rev-vdW-DF2": 1.706, "PBEsol": 1.7}, "force_constant_eV_per_Å2": 20.2}, {"assignment": "wag of NH₂ on Hf and Si", "at": "N143", "share_percent": 71, "mixed_with": "twist of NH₂ on Hf and Si (17%)", "modes": 1, "harmonic_per_cm": {"r²SCAN+rVV10": 1017, "rev-vdW-DF2": 996, "PBEsol": 979}}, {"assignment": "twist of NH₂ on Hf and Si", "at": "N151", "share_percent": 73, "mixed_with": "rock of NH₂ on Hf and Si (16%)", "modes": 1, "harmonic_per_cm": {"r²SCAN+rVV10": 943, "rev-vdW-DF2": 926, "PBEsol": 926}, "normal_intensity_km_per_mol": {"r²SCAN+rVV10": 0.1, "rev-vdW-DF2": 0.5, "PBEsol": 0.7}}, {"assignment": "rock of NH₂ on Si", "at": "N132", "share_percent": 58, "coupling_percent": 4, "modes": 1, "harmonic_per_cm": {"r²SCAN+rVV10": 916, "rev-vdW-DF2": 902, "PBEsol": 936}}, {"assignment": "wag of NH₂ on Hf and Si", "at": "N151", "share_percent": 69, "modes": 1, "harmonic_per_cm": {"r²SCAN+rVV10": 861, "rev-vdW-DF2": 849, "PBEsol": 845}}, {"assignment": "rock of NH₂ on Hf and Si", "at": "N133", "share_percent": 25, "coupling_percent": 6, "modes": 1, "harmonic_per_cm": {"r²SCAN+rVV10": 838, "rev-vdW-DF2": 815, "PBEsol": 815}}, {"assignment": "Si–N stretch of NH₂ on Si", "at": "N132", "share_percent": 34, "mixed_with": "bend of NH on two Si (18%); motion of the slab's own bonds (15%)", "modes": 2, "harmonic_per_cm": {"r²SCAN+rVV10": 823, "rev-vdW-DF2": 812, "PBEsol": 832}, "range_per_cm": [805, 828], "bond_Å": {"r²SCAN+rVV10": 1.738, "rev-vdW-DF2": 1.751, "PBEsol": 1.745}, "force_constant_eV_per_Å2": 18.5}, {"assignment": "Si–N stretch of NH₂ on Hf and Si", "at": "N133 N143 N151", "share_percent": 55, "coupling_percent": 4, "modes": 4, "harmonic_per_cm": {"r²SCAN+rVV10": 800, "rev-vdW-DF2": 776, "PBEsol": 780}, "range_per_cm": [764, 842], "by_field_per_cm": {"normal": 829, "in_plane": 796}, "harmonic_with_D_per_cm": 770, "bond_Å": {"r²SCAN+rVV10": 1.759, "rev-vdW-DF2": 1.771, "PBEsol": 1.764}, "force_constant_eV_per_Å2": 16.5}, {"assignment": "bend of NH on two Si", "at": "N100", "share_percent": 55, "coupling_percent": 5, "modes": 1, "harmonic_per_cm": {"r²SCAN+rVV10": 709, "rev-vdW-DF2": 698, "PBEsol": 705}, "harmonic_with_D_per_cm": 507}, {"assignment": "Hf–N stretch of NH₂ on Hf", "at": "N163", "share_percent": 44, "mixed_with": "rock of NH₂ on Hf and Si (16%)", "coupling_percent": 24, "modes": 1, "harmonic_per_cm": {"r²SCAN+rVV10": 505, "rev-vdW-DF2": 490, "PBEsol": 492}, "normal_intensity_km_per_mol": {"r²SCAN+rVV10": 0.9, "rev-vdW-DF2": 0.1, "PBEsol": 2.1}, "bond_Å": {"r²SCAN+rVV10": 2.108, "rev-vdW-DF2": 2.119, "PBEsol": 2.118}, "force_constant_eV_per_Å2": 11.5}], "strongest_left_out_for_their_coupling": ["wag of NH₂ on Hf", "skeletal bend at NH on two Si", "rock of NH₂ on Hf", "skeletal bend at Si on Hf and four N", "antisymmetric Si–N stretch of NH on two Si", "twist of NH₂ on Hf and Si"]}, "difference_spectrum": {"about": "r²SCAN+rVV10's harmonic spectrum of the moving groups alone, after the step less before, for a field along the normal, with Gaussian lines 20 cm⁻¹ wide at half height. These are its largest peaks above 1130 cm⁻¹ that come from the bands given, each as the km/mol of one line of the same height. A band that only shifts makes a loss beside a gain, though one of the two can be too low or too weak to be listed. Gases aren't included. Nor are any groups that were held, whose intensities can change by as much or more, as an adsorbate screens or turns them.", "peaks": [{"per_cm": 3557, "mostly": "antisymmetric N–H stretch of weakly hydrogen-bonded NH₂ on Hf and Si"}, {"per_cm": 3518, "mostly": "less bonded N–H stretch of hydrogen-bonded NH₂ on Hf and Si"}, {"per_cm": 3492, "mostly": "N–H stretch of weakly hydrogen-bonded NH on two Si"}, {"per_cm": 3472, "mostly": "antisymmetric N–H stretch of hydrogen-bonded NH₂ on Hf and Si"}, {"per_cm": 3449, "mostly": "free N–H stretch of hydrogen-bonded NH₂ on Hf and Si"}, {"per_cm": 3364, "mostly": "N–H stretch of hydrogen-bonded NH₂ on Hf and Si"}, {"per_cm": 3320, "mostly": "N–H stretch of hydrogen-bonded NH₂ on Hf and Si"}, {"per_cm": 3194, "mostly": "N–H stretch of hydrogen-bonded NH₂ on Hf and Si"}, {"per_cm": 3103, "mostly": "N–H stretch of hydrogen-bonded NH on two Si"}, {"per_cm": 1598, "mostly": "scissor of NH₂ on Si"}, {"per_cm": 1554, "mostly": "scissor of NH₂ on Si"}, {"per_cm": 1528, "mostly": "scissor of NH₂ on Hf and Si"}], "held_groups": "By PBEsol's forces in fields of ±0.1 V/Å, and with each bond as a local mode, the held bonds' stretches' summed normal intensity goes from 112 to 111 km/mol for 16 N–H."}, "run_times": ["r²SCAN+rVV10 relaxation in VASP, after a rough warm-up in PBEsol, 2 runs (162 to 164 atoms): 1,913 to 2,137 s each on 32 vCPUs (AMD EPYC).", "r²SCAN+rVV10 force constants and dipole derivatives by finite differences in VASP, after a rough warm-up in PBEsol, 20 runs (162 to 164 atoms): 1,195 to 8,173 s each on 32 vCPUs (AMD EPYC, Intel Xeon).", "rev-vdW-DF2 relaxation in VASP, after a rough warm-up in PBEsol, 2 runs (162 to 164 atoms): 1,916 to 3,009 s each on 16 vCPUs (AMD EPYC).", "rev-vdW-DF2 force constants and dipole derivatives by finite differences in VASP, after a rough warm-up in PBEsol, 17 runs (162 to 164 atoms): 973 to 9,350 s each on 16 vCPUs (AMD EPYC, Intel Xeon).", "PBEsol relaxation in VASP, after a rough warm-up in PBEsol, 2 runs (162 to 164 atoms): 1,063 to 1,444 s each on 16 vCPUs (AMD EPYC).", "PBEsol force constants and dipole derivatives by finite differences in VASP, after a rough warm-up in PBEsol, 17 runs (162 to 164 atoms): 585 to 4,107 s each on 16 vCPUs (AMD EPYC, Intel Xeon).", "PBEsol Born charges by perturbation theory in VASP, after a rough warm-up in PBEsol, 2 runs (162 to 164 atoms): 2,171 to 2,610 s each on 16 vCPUs (AMD EPYC).", "PBEsol forces in two fields along the normal in VASP, after a rough warm-up in PBEsol, 2 runs (162 to 164 atoms): 464 to 482 s each on 16 vCPUs (AMD EPYC)."]}